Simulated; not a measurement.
{"title": "Diffusion of Rh through Ni₂Al₃, by Ni vacancies", "series": ["Guests in Ni₂Al₃, on the Ni site", "Rh in intermetallic compounds, on a host atom's site"], "method": "Plane-wave PAW DFT in our DFT code, in a neutral periodic cell of the ideal crystal, of fixed size, at 0 K, with no zero-point energy or spin–orbit coupling. The learned potential PET-MAD-S 1.6 proposed starting structures, and gives none of the values. r²SCAN relaxed them with quicker settings: a 2×2×2 k-mesh, a smearing of 0.2 eV, coarser grids, larger cores for a host's late metals, and plane waves that fade out around 390 eV. r²SCAN's energies are single points at those structures, on a 6×6×6 mesh (interpolated from a coarser one) with that cutoff at 510 eV and a search for lower electronic and magnetic states, and are extrapolated from a smearing of 0.1 eV to none. PBEsol, RPBE and optB86b-vdW gave single points on the coarse mesh, with spin only where r²SCAN has moments and with those structures stretched to each one's own lattice, and take r²SCAN's correction for the mesh.", "search": "The potential found 34 forms and tried 111 paths between them. r²SCAN then made 16 relaxations, screened the saddles that could matter by single points, and made 8 climbing-image elastic bands, from bent starts. No saddle's vibrations were calculated. The search allows one vacancy, within 5.8 Å of the guest, and at most one host atom on a wrong site, so it leaves out clusters of vacancies. This is diffusion through the perfect lattice, while in a real film grain boundaries are often much faster.", "definitions": "The migration barrier is the highest saddle of the lowest path found on which the guest can travel without end, over the defect's lowest form. The pair has to travel as a whole, so the vacancy must also get round the guest, or leave it and come back. A binding energy is positive where the two attract. The activation energies are the highest saddle over the lone guest on its site, with and without the cost of making the vacancy, and hold at low temperature while few guests are paired. But where a vacancy costs less than the binding energy, most guests on these sites are paired in equilibrium, so the one with equilibrium vacancies counts from the pair, and equals the migration barrier. Clusters aren't allowed for. A guest that prefers another sort of site has to pay that difference too. A removed host atom goes to a reservoir at either of two limits. Each is where the host meets that pure element (face-centred cubic Ni; face-centred cubic Al) or, if that comes first, where the other element's vacancies cost nothing. Each method has its own limits, which are named as in r²SCAN. These are outer bounds, which ignore antisites, the host's other compounds and any that the guest would form. A relaxation volume is by how much the defect would swell the crystal at a fixed shape (which the bulk modulus also assumes), and directions are on the conventional cell's three axes.", "known_errors": "Against measurements, the main method's activation energies with equilibrium vacancies, taken at a pure element's chemical potential or midway between the two and not at these records' narrower limits, were 51% off on average (2.25 eV, and at worst 101% too high, for Mo in MoSi₂) for 10 cases in TiC, ZrC, NbC, NiAl, MoSi₂, TiSi₂, CoSi₂ and TiN, and 9 were too high. That misses our mark for the values. The other functionals erred alike. The cell's size and the search's limits explain a part. The rest, which wasn't tested, is probably that real samples are off stoichiometry, and diffuse by clusters of defects or along boundaries. So diffusion in a real film may be many decades faster. The barrier wasn't checked apart from the other terms. In tests, a final mesh 1.6 times as dense moved 9 barriers by 0.01 eV on average (0.4% of their size, and 0.03 eV at most), and 21 vacancies' formation energies by 0.03 eV on average (1.4% of their size, and 0.13 eV at most). Cells of twice the size moved 14 barriers by 0.09 eV on average (3.0% of their size, and 0.39 eV at most), and 12 vacancies' formation energies by 0.07 eV on average (2.3% of their size, and 0.29 eV at most). VASP in our DFT code's place moved 7 barriers by 0.01 eV on average (0.3% of their size, and 0.02 eV at most), and 4 vacancies' formation energies by 0.01 eV on average (0.3% of their size, and 0.02 eV at most). The search can miss a lower path or form. Of 53 routes that a test searched again, twice as hard and with other potentials, 4 ended with a saddle or a resting form over 0.1 eV lower, and 2 with one that much higher, by up to 23% of the barrier. Binding energies are less sure in proportion. The denser mesh moved 7 of them by 0.03 eV on average (9% of their size, and 0.06 eV at most), and the larger cells moved 10 by 0.04 eV (10%, and 0.14 eV at most).", "host": {"name": "Ni₂Al₃", "structure": "Ni₂Al₃ type", "space_group": "P-3m1 (164)", "r²SCAN lattice constants, Å": [4.005, 4.005, 4.869], "r²SCAN bulk modulus, GPa": 145, "supercell": "90 sites, at least 11.96 Å from their images", "formation energy, eV per atom": {"r²SCAN": -0.64, "PBEsol": -0.62, "RPBE": -0.6, "optB86b-vdW": -0.62}, "r²SCAN mean Bader charges, e": {"Ni": -2.75, "Al": 1.83}, "r²SCAN chemical potentials, in eV from the pure elements'": {"Ni-rich": {"Ni": 0.0, "Al": -1.06}, "Al-rich": {"Ni": -1.6, "Al": 0.0}}}, "values": {"migration barrier, eV": {"r²SCAN": 2.75, "PBEsol": 2.67, "RPBE": 2.5, "optB86b-vdW": 2.6}, "vacancy's formation energy, eV": {"against pure Ni": {"r²SCAN": 2.1, "PBEsol": 2.05, "RPBE": 1.93, "optB86b-vdW": 1.96}, "Ni-rich": {"r²SCAN": 2.1, "PBEsol": 2.05, "RPBE": 1.93, "optB86b-vdW": 1.96}, "Al-rich": {"r²SCAN": 0.5, "PBEsol": 0.5, "RPBE": 0.44, "optB86b-vdW": 0.42}}, "activation energy with equilibrium vacancies, eV": {"Ni-rich": {"r²SCAN": 4.79, "PBEsol": 4.67, "RPBE": 4.39, "optB86b-vdW": 4.52}, "Al-rich": {"r²SCAN": 3.19, "PBEsol": 3.12, "RPBE": 2.9, "optB86b-vdW": 2.98}}, "binding energy of the lowest pair, eV": {"r²SCAN": 0.05, "PBEsol": 0.05, "RPBE": 0.04, "optB86b-vdW": 0.04}, "activation energy at a fixed concentration of vacancies, eV": {"r²SCAN": 2.69, "PBEsol": 2.62, "RPBE": 2.46, "optB86b-vdW": 2.56}, "r²SCAN binding energy of a pair 5.77 Å apart, partly with the quicker settings, eV": 0.0, "the path's highest hop that moves the guest": {"in which": "the guest moves 2.74 Å", "its top over the lowest pair, eV": {"r²SCAN": 2.75, "PBEsol": 2.74, "RPBE": 2.54, "optB86b-vdW": 2.65}}, "directions": "That barrier is for travel within the (0 0 1) plane or any equivalent. A vacancy that goes further than 5.8 Å from the guest wasn't tried, and might open more directions at that barrier.", "migration barrier in all three dimensions (an upper bound), eV": {"r²SCAN": 2.82, "PBEsol": 2.74, "RPBE": 2.54, "optB86b-vdW": 2.65}, "agreement": "r²SCAN, PBEsol, RPBE and optB86b-vdW put the migration barrier from 2.50 to 2.75 eV, a spread of 9% of r²SCAN's value."}, "rates": {"about": "Each is log₁₀ of a rate in s⁻¹, as ν exp(−E/kT) with that functional's energy. ν is 4.1 THz, the frequency in a sine-shaped well of the limiting hop's r²SCAN height, length and mass. That leaves out the entropy and the number of equivalent hops, which can add two or more decades, and an error of 0.1 eV is 0.75 decades at 400 °C.", "one pair's passages over the highest saddle": {"100 °C": {"r²SCAN": -24.5, "PBEsol": -23.5, "RPBE": -21.2, "optB86b-vdW": -22.6}, "400 °C": {"r²SCAN": -7.9, "PBEsol": -7.4, "RPBE": -6.1, "optB86b-vdW": -6.9}, "800 °C": {"r²SCAN": -0.3, "PBEsol": 0.1, "RPBE": 0.9, "optB86b-vdW": 0.4}}}, "the lowest form, in r²SCAN": {"form": "The guest is on a site of Ni, 0.06 Å from its centre. Empty site: Ni (4.1 Å from the guest).", "guest's nearest atoms' distances, Å": {"Al": [2.44, 2.46, 2.46, 2.48, 2.51, 2.52, 2.55, 2.55], "Ni": [2.77, 2.78, 2.78]}, "guest's Bader charge, e": -3.75, "guest's Bader volume, Å³": 30.6, "guest's moment, μB": 0.0, "relaxation volume, Å³": 3.4, "atoms around the guest (x y z from it, Å)": "Al -0.09 0.05 2.44; Al 2.01 1.18 -0.78; Al -0.02 -2.33 -0.78; Al -2.04 1.18 -0.76; Al -0.02 0.01 -2.51; Al 2.03 -1.17 0.94; Al -2.05 -1.17 0.96; Al -0.02 2.36 0.96; Ni 2.01 -1.16 -1.51; Ni -0.02 2.34 -1.49; Ni -2.04 -1.15 -1.49"}, "the highest saddle, in r²SCAN": {"on a hop in which": "the guest moves 2.74 Å", "guest's nearest atoms' distances, Å": {"Al": [2.28, 2.28, 2.36, 2.37]}, "guest's Bader charge, e": -2.26, "guest's Bader volume, Å³": 27.5, "guest's moment, μB": 0.0, "relaxation volume, Å³": 7.4, "atoms around the guest (x y z from it, Å)": "Al -2.28 0.00 0.00; Al 2.28 0.00 0.00; Al 0.00 -1.43 -1.88; Al 0.00 1.43 1.89; Ni 2.00 2.28 0.72; Ni -2.00 -2.28 -0.72; Ni -2.00 2.28 0.72; Ni 2.00 -2.28 -0.72; Al 0.00 1.06 -3.11; Al 0.00 -1.06 3.11; Al 0.00 -3.42 0.01; Al 0.00 3.43 0.01"}, "path": {"about": "Energies here are r²SCAN's with the quicker settings, over form A, which is the lowest with the final ones. These hops can be repeated without end, and each round advances the guest by 2.0 Å along [1 0 0] on average.", "forms": {"A": {"energy, eV": 0.0, "form": "The guest is on a site of Ni, 0.06 Å from its centre. Empty site: Ni (4.1 Å from the guest)."}, "B": {"energy, eV": 0.79, "form": "The guest is on a site of Ni, 0.1 Å from its centre. Empty or shared sites: Ni (3.9 Å from the guest), Ni (4.1 Å from the guest). An atom of Ni (4.9 Å from the guest) lies off the sites, 2.43 Å from an atom of Al."}, "C": {"energy, eV": 0.02, "form": "The guest is on a site of Ni, 0.04 Å from its centre. Empty site: Ni (4.0 Å from the guest)."}, "D": {"energy, eV": 0.0, "form": "The guest is on a site of Ni, 0.01 Å from its centre. Empty site: Ni (2.7 Å from the guest)."}, "E": {"energy, eV": 0.91, "form": "The guest is on a site of Ni, 0.06 Å from its centre. Empty or shared sites: Ni (2.8 Å from the guest), Ni (4.9 Å from the guest). An atom of Ni (4.0 Å from the guest) lies off the sites, 2.46 Å from an atom of Al."}, "F": {"energy, eV": 0.07, "form": "The guest is on a site of Ni, 0.03 Å from its centre. Empty site: Ni (4.9 Å from the guest)."}}, "hops": [{"from": "A", "to": "B", "in which": "an atom of Ni moves 2.9 Å", "top, eV": 2.59}, {"from": "B", "to": "C", "in which": "an atom of Ni moves 2.91 Å", "top, eV": 2.5}, {"from": "C", "to": "D", "in which": "an atom of Ni moves 2.77 Å", "top, eV": 2.62}, {"from": "D", "to": "E", "in which": "an atom of Ni moves 2.91 Å", "top, eV": 2.6}, {"from": "E", "to": "F", "in which": "an atom of Ni moves 2.91 Å", "top, eV": 2.52}, {"from": "F", "to": "E", "in which": "an atom of Ni moves 2.91 Å", "top, eV": 2.52}, {"from": "E", "to": "D", "in which": "an atom of Ni moves 2.91 Å", "top, eV": 2.6}, {"from": "D", "to": "D", "in which": "the guest moves 2.74 Å", "top, eV": 2.72}, {"from": "D", "to": "C", "in which": "an atom of Ni moves 2.77 Å", "top, eV": 2.62}, {"from": "C", "to": "B", "in which": "an atom of Ni moves 2.91 Å", "top, eV": 2.5}, {"from": "B", "to": "A", "in which": "an atom of Ni moves 2.9 Å", "top, eV": 2.59}]}, "run_times": ["r²SCAN relaxation of the perfect supercell, in our DFT code (90 atoms): 26 s on 16 vCPUs (AMD EPYC).", "r²SCAN single points at the full cutoff, on the fine mesh with a search for lower electronic states, and on the coarse mesh, in our DFT code, 10 runs (89 to 90 atoms): 24 to 38 s each on one H100.", "single points in PBEsol, RPBE, optB86b-vdW, in our DFT code, 4 runs (89 to 90 atoms): 9 to 35 s each on one H100.", "relaxations of a reference crystal or molecule in each functional, in our DFT code, 8 runs (1 to 5 atoms): 6 to 34 s each on 8 vCPUs (AMD EPYC, Intel Xeon).", "a search for forms and paths with the learned potential PET-MAD-S 1.6, which only proposes structures (89 atoms): 853 s on 8 vCPUs (Intel Xeon).", "a stretch of the search for the lowest path, which is many r²SCAN relaxations and elastic bands, in our DFT code (89 atoms): 93 s on one H100.", "a search for single sites' forms with the learned potential PET-MAD-S 1.6, which only proposes structures, 2 runs (89 to 90 atoms): 56 to 301 s each on 4 vCPUs (AMD EPYC).", "r²SCAN relaxations of one site, in our DFT code, 2 runs (89 to 90 atoms): 50 to 64 s each on 8 vCPUs (AMD EPYC, AMD EPYC 9755)."]}